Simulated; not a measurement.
{"formula": "K2TeO4", "space_group": "Fddd", "property": "orbital make-up of the electronic states", "method": {"name": "r²SCAN, with Löwdin's projections of the states", "program": "our DFT code", "known_error": "In our tests on 61 crystals, our DFT code and VASP agreed within 0.05 eV on a centre and 1 point on a share nine times in ten, but another choice of orbitals often changes a share by 10 to 60% of itself, and typically moves a centre by 0.1 eV, or by 0.3 for an early metal's d and 0.7 for a metal's p."}, "notes": ["Our DFT code projects the states on free atoms' orbitals, made orthogonal by Löwdin's method, and our own script averages over energy, so counts and shares are approximate.", "A shell's centre is the mean energy of the middle 80% of its filled states, over all its element's atoms, and its marks are the means around their 10% and 90% points. Its count includes its share of the bonds, so a formally empty shell has one too.", "What a shell has below the lowest energy that is counted, as in the 2s bands of N, O and F, is left out, so its count can be short.", "Energies are from the valence-band top, and states are counted down to −12 eV, or −17 for K 3p and Te 5s. A shell may have gaps between its marks, so its centre is a mean and needn't be a level. Weight in a distant band can pull a mark far out, and the centre too.", "The shares of the highest filled and the lowest empty state are means over any states that are degenerate with them. Those within 0.3 eV can differ, since a flatter band nearby can outweigh that state.", "These states are calculated without spin–orbit coupling, which would split Te 5p.", "The remaining notes are on the crystal's structure and ground state.", "The gap in r²SCAN is typically 20 to 30% too narrow, by our tests."], "caution": "Some of these results are doubtful; see the notes after them.", "structure": {"origin_choice": 2, "cell": {"a": 6.933, "b": 11.313, "c": 14.29}, "sites": [["K", "16f", 0.125, 0.4452, 0.125], ["Te", "8a", 0.125, 0.125, 0.125], ["O", "32h", 0.0259, 0.2775, 0.4454]], "relaxed_in": "r²SCAN", "starting_structure": "a calculated one from the Alexandria database"}, "values": {"filled_shells": {"K 3p": {"electrons_per_atom": 6.0, "centre_eV": -10.67, "lower_mark_eV": -10.8, "upper_mark_eV": -10.6}, "Te 5s": {"electrons_per_atom": 0.7, "centre_eV": -7.43, "lower_mark_eV": -7.5, "upper_mark_eV": -7.4}, "Te 5p": {"electrons_per_atom": 1.4, "centre_eV": -3.49, "lower_mark_eV": -3.6, "upper_mark_eV": -2.9}, "O 2p": {"electrons_per_atom": 5.0, "centre_eV": -1.19, "lower_mark_eV": -4.0, "upper_mark_eV": -0.2}}, "shares_within_0.3_eV_of_the_valence_band_top_percent": {"O 2p": 98, "the rest": 2}, "shares_within_0.3_eV_of_the_conduction_band_bottom_percent": {"O 2p": 32, "Te 5s": 16, "the rest": 52}, "shares_of_the_highest_filled_state_percent": {"O 2p": 98, "the rest": 2}, "shares_of_the_lowest_empty_state_percent": {"O 2p": 29, "Te 5s": 14, "the rest": 57}}, "ground_state": {"method": "r²SCAN", "program": "our DFT code", "energy_above_hull_meV_per_atom": 35, "magnetic_order": "none"}, "notes_on_the_results": {"notes": ["The highest energy at which K 3p holds most of the states is −10.48 eV, and the next band begins 2.85 eV above that.", "The rest of the states lies in shells that aren't named, such as most elements' outer s, or in no orbital, as between the atoms. At the conduction-band bottom it is so large that the named shells are a poor description. Most metals' empty p shells aren't projected on, so their neighbours' counts and shares take in part of that weight.", "The remaining notes are on the crystal's structure and ground state.", "The crystal lies 35 meV per atom above another structure of this formula, one from our own calculations in space group C2/c."]}, "run_times": {"this_property": ["Our DFT code, r²SCAN single point with density of states (14 atoms, 5×5×5 k-mesh, 10×10×10 k-mesh for the density of states): 14 s on 16 vCPUs (AMD EPYC)."]}}